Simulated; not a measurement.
{"formula": "MnSe2O5", "space_group": "C2/c", "property": "relaxed structure and formation energy", "method": {"name": "r²SCAN+U (U = 1.7 eV on Mn)", "program": "dft", "known_error": "On oxides and halides with a U in our tests, it missed measured formation enthalpies by 0.03 eV per atom and volumes by 1% on average. Its competing phases and elements may have used any of our builds. Put on one zero, their energies agreed within 0.13 meV per atom in nine of ten, but about one magnetic run in fifty ended in another state."}, "notes": ["A learned potential took the relaxation's first steps, and DFT finished it. No distortion of lower symmetry was looked for, except any that an order of spins or orbitals brings, so the crystal may be unstable against one.", "The hull is built from a list of measured and predicted phases of these elements, in the same method. Most of those were relaxed by a learned potential and then loosely by DFT, which in a few left the potential's cell as it was.", "The energies of the metals with a U, and of O₂, F₂ and Cl₂, each have a shift that is fitted to measured formation enthalpies.", "A label such as O1 counts that element's sites, in the structure's order.", "The formation energy is relative to Mn's fitted energy, trigonal Se and O₂'s fitted energy.", "Its gap is called direct or indirect in the zone of the magnetic cell, which is twice as large as the crystal's primitive cell and folds its bands.", "In our tests on oxides of divalent Mn or Ni, the gap in r²SCAN with a U was mostly too narrow, by up to 1.8 eV.", "r²SCAN+U can choose the wrong magnetic order, or give one to a crystal that really has none."], "values": {"formation_energy_eV_per_atom": -1.233, "energy_above_hull_meV_per_atom": 0, "band_gap_eV": 2.76, "gap_is_direct": false, "least_direct_gap_eV": 2.82, "density_g_per_cm3": 4.27, "volume_Å3_per_atom": 14.25, "magnetic_order": "antiferromagnetic", "kind_of_order_is_decided_in_this_method": true, "net_moment_μB_per_formula_unit": 0.0, "dimensions_of_bonding": 3, "is_polar": false, "nearest_neighbours_Å": {"Se–O": 1.66, "Mn–O": 2.16}, "neighbours": {"Mn": "6 O (2 at 2.16, 2 at 2.19 and 2 at 2.22 Å) [MnO₆ octahedron, angles 77 to 96°]", "Se": "3 O (1 at 1.66, 1 at 1.69 and 1 at 1.83 Å) [SeO₃ trigonal pyramid]", "O1": "2 Se at 1.83 Å (136° apart)", "O2": "1 Se at 1.69 Å and 2 Mn at 2.19 and 2.22 Å", "O3": "1 Se at 1.66 Å and 1 Mn at 2.16 Å (Se–O–Mn 130°)"}, "shortest_distances_of_other_pairs_Å": {"Mn–Mn": 3.44}, "lowest_mixture_of_other_formulas": [{"formula": "Mn3O(SeO3)3", "space_group": "C2/m", "share_of_atoms": 0.667, "formation_energy_eV_per_atom": -1.445, "structure_is_from": "the Materials Project"}, {"formula": "SeO2", "space_group": "P4_2/mbc", "share_of_atoms": 0.312, "formation_energy_eV_per_atom": -0.803, "structure_is_from": "the Materials Project"}, {"formula": "Se", "share_of_atoms": 0.021}], "energy_above_that_mixture_meV_per_atom": -18}, "measured": ["Measured on MnSe2O5 (ZnSe2O5 type, Pbcn): density 4.2 g/cm³ (single crystal).", "Measured on MnSe2O5 (Pbcn): volume 14.21 Å³/atom (diffraction)."], "structure": {"cell": {"a": 8.039, "b": 10.951, "c": 5.881, "beta": 118.28}, "sites": [["Mn", "4e", 0, 0.0815, 0.25], ["Se", "8f", 0.1492, 0.3577, 0.1217], ["O", "4e", 0, 0.4203, 0.25], ["O", "8f", 0.154, 0.0663, 0.6712], ["O", "8f", 0.1901, 0.2146, 0.2282]], "relaxed_in": "r²SCAN+U (U = 1.7 eV on Mn)", "before_relaxation": {"source": "a calculated one from the Materials Project", "space_group": "C2/c", "cell": {"a": 8.018, "b": 10.921, "c": 5.783, "beta": 117.71}, "sites": [["Mn", "4e", 0, 0.0825, 0.25], ["Se", "8f", 0.1495, 0.359, 0.1176], ["O", "4e", 0, 0.4213, 0.25], ["O", "8f", 0.1537, 0.0652, 0.6705], ["O", "8f", 0.1884, 0.2143, 0.224]]}}, "notes_on_the_results": {"notes": ["Through its 6 O, Mn shares edges with 2 Mn, and corners with 6 Se. Through its 3 O, Se shares corners with 3 Mn and 1 Se (Se–O–Se 136°).", "Another structure of this formula, a measured one (COD 1537545) in space group Pbcn, lies 4 meV per atom below the crystal, which counts as a tie, and has nearly the same volume.", "The relaxed crystal is itself among the listed phases, one from the Materials Project, and the Materials Project or the COD lists a sample in its space group.", "Occupations of the d shells' natural orbitals, out of 1 for each spin, with U = 1.7 eV on Mn: Mn, majority 1.00 × 3, 0.99, 0.98 and minority 0.08 × 2, 0.02 × 3."]}, "run_times": {"relaxation_and_ground_state": ["r²SCAN+U single point, 6 runs (16 atoms, spin-polarised): from 12 s (48 k-points, light settings) to 16 s (45 k-points) on 4 vCPUs (AMD EPYC), summing to 84 s.", "r²SCAN+U single point, 10 runs (spin-polarised): from 6 s (32 atoms, 24 k-points, light settings) to 22 s (16 atoms, 180 k-points) on 16 vCPUs, summing to 1.9 min.", "r²SCAN+U relaxation (16 atoms, 45 k-points, spin-polarised, 8 steps): 16 s on 16 vCPUs (AMD EPYC).", "r²SCAN+U single point with band energies, 3 runs (32 atoms, 90 k-points, spin-polarised): from 27 s (bands at 54 k-points) to 45 s (bands at 44 k-points) on 16 vCPUs (AMD EPYC), summing to 1.8 min.", "Together these used 68 vCPU-minutes."]}}